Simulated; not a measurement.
{"material": "amorphous In₆₇Si₁₅Sn₁₀Zn₈ oxide", "nominal_atomic_percent": {"In": 25.92, "O": 61.32, "Si": 5.8, "Sn": 3.87, "Zn": 3.09}, "how_its_cells_were_made": "The learned potential PET-MAD-S 1.6 cooled 6 melts of about 100 atoms (starting temperature 3200 to 3400 K) at 70 to 76 K/ps, with its pressure corrected to DFT's, to 45% of their starting temperature, and then to 300 K in a few ps. VASP, in r²SCAN+rVV10 without spin, then relaxed each glass's atoms and volume at 0 K. Springs kept the hot anions from pairing. So fast a quench leaves more disorder than a real glass has, and the composition may really crystallise or unmix.", "cell": "Number 6 of 6. One cell's values scatter about the glass's.", "atoms_in_the_cell": {"In": 26, "O": 61, "Si": 6, "Sn": 3, "Zn": 4}, "structure": {"method": "A learned potential's quench, last relaxed in r²SCAN+rVV10 by our DFT code.", "cubic_cell_side_angstrom": 10.985, "positions_angstrom": {"In": [[6.92, 4.49, 6.26], [5.5, 1.29, 5.66], [7.34, 9.44, 9.67], [8.14, 1.68, 8.24], [1.24, 4.97, 9.74], [0.92, 9.89, 0.69], [0.3, 9.07, 4.14], [3.61, 1.98, 2.44], [4.83, 3.01, 8.51], [3.45, 4.28, 4.99], [5.5, 10.46, 2.78], [6.71, 7.6, 1.4], [8.83, 2.61, 4.96], [10.56, 10.52, 7.43], [2.52, 10.7, 8.91], [9.68, 6.82, 0.01], [6.63, 1.38, 0.39], [1.91, 2.69, 7.17], [5.87, 7.46, 4.7], [10.33, 1.57, 10.58], [6.3, 4.23, 3.19], [10.01, 5.03, 7.38], [1.11, 4.02, 1.81], [6.94, 6.32, 8.84], [4.39, 4.95, 0.14], [3.75, 6.1, 7.84]], "O": [[7.43, 10.7, 1.59], [3.97, 2.68, 6.41], [4.52, 7.68, 6.46], [3.21, 1.74, 8.96], [8.41, 4.57, 4.02], [1.13, 0.05, 4.35], [9.02, 9.35, 8.37], [7.18, 2.92, 1.81], [2.79, 9.63, 10.84], [6.21, 5.46, 1.2], [10.28, 2.02, 3.73], [0.66, 5.83, 0.63], [0.14, 8.3, 10.5], [1.04, 9.15, 8.18], [0.5, 3.78, 8.22], [4.69, 10.37, 6.45], [7.5, 6.8, 3.23], [4.84, 0.81, 1.32], [7.38, 8.6, 5.5], [5.65, 4.93, 7.8], [8.98, 5.38, 1.53], [10.09, 1.15, 8.59], [2.54, 5.04, 6.59], [8.17, 6.19, 7.08], [4.28, 3.72, 3.26], [3.04, 3.48, 0.93], [1.19, 7.41, 4.99], [1.5, 1.97, 2.51], [3.26, 4.47, 9.32], [10.85, 5.02, 5.52], [3.51, 6.75, 0.93], [2.26, 7.07, 9.25], [10.8, 6.55, 8.72], [8.53, 5.13, 9.78], [6.93, 0.42, 9.57], [6.75, 0.18, 4.31], [6.38, 8.56, 8.0], [6.34, 2.1, 7.43], [8.83, 0.78, 6.17], [3.98, 9.19, 8.62], [10.2, 6.59, 3.53], [9.43, 10.07, 3.31], [1.64, 0.5, 7.08], [1.23, 0.62, 10.48], [5.38, 8.44, 2.96], [5.69, 8.97, 0.19], [0.51, 3.25, 10.97], [5.54, 5.43, 4.87], [1.55, 5.34, 3.39], [8.69, 3.46, 6.9], [6.71, 2.88, 4.85], [8.44, 2.42, 10.49], [1.17, 8.69, 2.32], [10.0, 9.28, 5.79], [9.99, 10.83, 0.86], [8.82, 8.45, 1.38], [1.64, 2.58, 5.03], [7.76, 7.5, 10.35], [5.83, 3.39, 10.39], [4.96, 6.59, 9.62], [4.05, 0.65, 4.07]], "Si": [[0.81, 7.83, 9.07], [8.82, 5.86, 3.12], [0.83, 1.63, 3.98], [8.89, 10.02, 1.76], [4.96, 9.02, 7.32], [0.5, 6.06, 4.49]], "Sn": [[8.34, 10.23, 4.99], [3.99, 8.14, 10.49], [7.67, 4.15, 0.29]], "Zn": [[2.32, 2.28, 10.57], [2.8, 0.15, 5.52], [1.83, 6.98, 1.81], [8.53, 8.11, 7.01]]}}, "density": {"method": "The volume that VASP's r²SCAN+rVV10 gave after the learned potential's quench.", "known_error": "It was 4% from the measured density (root mean square) in 45 oxide glasses and dense films.", "g_per_cm3": 5.95}, "thermal_conductivity": {"method": "Calculated by the harmonic theory of Allen and Feldman, in r²SCAN+rVV10 without spin, by our plane-wave PAW DFT code. That relaxed the cell's atoms again at its volume, to 0.003 eV/Å, and found its force constants by perturbation theory, at 500 eV and Γ. They were interpolated to 4×4×4 wavevectors, with the long-ranged forces of the Born charges. A mode's diffusivity sums its couplings to the others by the heat flux, and we gave that sum's delta function a Gaussian's standard deviation of 1.1 meV, which is four spacings of the lower half of the modes. The modes have Bose–Einstein statistics, and the structure is frozen at every temperature. Anharmonicity, the long free paths of sound waves, any electrons' heat and a film's interfaces are left out.", "known_error": "It usually reads low, and it failed its check on films. For about 55 bulk oxide glasses at room temperature, it gave a median 0.8 of the measured value, and 0.65 to 1.1 for eight in ten. About a quarter of those were measured as diffusivities, which we multiplied by our own heat capacities. For 19 oxide and nitride films the median was 0.8 too, but that range was 0.5 to 1.6, and it predicted the changes between one laboratory's films no better than assuming none. In–Zn and In–Ga–Zn oxides read 0.45 to 0.75, and no oxide of Hf or Zr could be checked. Other temperatures are nearly unchecked, and the cold values can be much lower still, as Si₃N₄'s was at 100 K.", "cautions": ["Some of these results are doubtful; see the notes after them."], "at_300_k_w_per_m_k": 0.653, "along_x_y_and_z_at_300_k_w_per_m_k": [0.639, 0.682, 0.637], "by_temperature_w_per_m_k": {"100 K": 0.383, "150 K": 0.494, "200 K": 0.568, "250 K": 0.618, "300 K": 0.653, "400 K": 0.695, "500 K": 0.718, "600 K": 0.732}, "notes_on_the_results": {"cautions": ["In this cell, the Bragg reflections are near or over our limit for a glass, so there may be some crystalline order."]}}, "dielectric_response": {"method": "Perturbation theory in r²SCAN+rVV10 by our DFT code, on a shifted 2×2×2 mesh, with the ions' part from the harmonic modes at Γ. One soft mode can dominate that part in a cell.", "known_error": "These weren't themselves checked against measurements. In 356 oxide cells both constants were a median 2% above those of a method in VASP, whose static constant erred by about 25% against measured oxides. That one was 1.6 to 1.8 times too high for five of nine films with much La or Zr, and only 0.4 to 0.6 of the four highest measured constants, those of Nb₂O₅, SrTa₂O₆, LaLuO₃ and a bismuth borate.", "electronic_dielectric_constant": 3.89, "static_dielectric_constant": 13.1, "mean_born_charges_e": {"In": 3.22, "O": -2.02, "Si": 3.28, "Sn": 3.78, "Zn": 2.1}}, "run_times": ["r²SCAN+rVV10 relaxation, perturbation theory with a field and Allen–Feldman sums in our DFT code (100 atoms): 720 s on 16 vCPUs (Intel Xeon)."]}